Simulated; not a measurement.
{"material": "amorphous Sm₀.₈Nb₀.₂O₁.₇ on GaN", "family": "amorphous insulators on GaN and silicon carbide", "design": {"channel": "GaN", "host": "Sm", "guest": "Nb", "share": 0.2, "nitrogen": 0}, "what": "one periodic stack of amorphous Sm₀.₈Nb₀.₂O₁.₇ and GaN(0001), with two interfaces", "formula": "Ga120Nb7Sm29H18N120O70", "method": "Quenched from the melt with the learned potential PET-MAD, and partly relaxed in r²SCAN (our DFT code) with the channel's inner planes held. The barriers use this stack's line-up, HSE06 edges for the channel, and dielectric-dependent PBE0 edges for the vibrating glass. The channel is two mirrored halves, whose backs are capped with hydrogen and face each other across a gap.", "check_against_measurements": {"summary": "Barriers for holes were compared with 18 photoemission values from three groups, mostly of simple oxides on GaN. A change of insulator within one group's values was 0.63 eV off, against 1.03 eV for predicting no change, but among the metal oxides alone it was hardly better than predicting no change. Barriers for electrons failed the same check (1.6 eV off, no better than no change), and oxynitrides, the interface's own dipole and the other properties are unchecked.", "properties": {"barrier for holes": {"bar": "missed, with an error in a change of 0.63 eV, where 0.5 was allowed and predicting no change gives 1.03", "least_change_taken_as_resolved": "0.65 eV"}}, "failed": {"barrier for electrons": "an error in a change of 1.63 eV, against a bar of 0.50 and 1.60 for predicting no change"}}, "known_limit": "Against 12 measured cases on GaN and SiC, ten of this method's conduction edges were within about 0.8 eV, as often high as low. MgO's was about 3 eV too low, and that of an oxide of Al and Ti 1.5 eV too high. So a change in the barrier for electrons between insulators was no better than predicting none. Where our DFT code holds a lanthanide's 4f shell in the core, it uses pslibrary's PAW files with an added f projector. That projector was set by agreement with VASP, so a repeat in VASP isn't wholly independent.", "caveats": ["The learned potential treated Sm as Y. DFT has Sm with its 4f shell in the core, so the edges leave out any 4f levels.", "By our own rule, a cell is partly crystallised if its cations' strongest Bragg peak is over half a perfect crystal's. Glassy ones have 0.15 to 0.4 of it, and some lie between.", "The hybrid's gaps of these glasses can miss those of real films by about 2 eV either way. Silica's is 9.9 eV against a measured 8.9 (Afanas'ev and Stesmans, 2000), and MgO's barriers on GaN are 2.3 eV for holes and 0.1 for electrons, against a measured 1.2 and 2.8 (Supardan and colleagues, 2019)."], "quench_ps": 13.8, "partly_crystallised": false, "strongest_bragg_peak_of_the_cations": 0.449, "barriers_ev": {"electrons": 1.079, "holes": 1.074}, "r2scan_gap_at_one_k_point_ev": 2.409, "largest_force_left_ev_angstrom": 0.138, "structure_from_learned_potential": {"lattice_angstrom": [[9.567, 5.524, 0.0], [-9.567, 5.524, 0.0], [0.0, 0.0, 45.167]], "sites_fractional": [["Ga", 0.0046, 0.5064, 0.6228], ["Ga", 0.1653, 0.8374, 0.6221], ["Ga", 0.9982, 0.002, 0.6222], ["Ga", 0.1685, 0.3355, 0.6122], ["Ga", 0.334, 0.6687, 0.6228], ["Ga", 0.341, 0.1657, 0.6226], ["Ga", 0.5067, 0.4943, 0.6208], ["Ga", 0.6637, 0.8252, 0.6231], ["Ga", 0.5113, 0.9965, 0.6216], ["Ga", 0.6726, 0.3303, 0.6226], ["Ga", 0.8344, 0.6652, 0.6232], ["Ga", 0.8374, 0.1695, 0.6213], ["N", 0.1699, 0.6708, 0.6075], ["N", 0.3396, 0.9989, 0.6082], ["N", 0.1704, 0.167, 0.6077], ["N", 0.3388, 0.5019, 0.6076], ["N", 0.5008, 0.8269, 0.6068], ["N", 0.5047, 0.3289, 0.6068], ["N", 0.6688, 0.6638, 0.6071], ["N", 0.8303, 0.9974, 0.6079], ["N", 0.6721, 0.1671, 0.6063], ["N", 0.8363, 0.5003, 0.6078], ["N", 0.9979, 0.8358, 0.6073], ["N", 0.003, 0.3384, 0.6062], ["Ga", 0.1671, 0.6674, 0.5644], ["Ga", 0.3344, 0.9993, 0.5646], ["Ga", 0.1672, 0.1641, 0.5631], ["Ga", 0.3368, 0.5033, 0.5631], ["Ga", 0.5005, 0.8328, 0.564], ["Ga", 0.501, 0.3324, 0.564], ["Ga", 0.668, 0.6673, 0.5642], ["Ga", 0.8322, 0.999, 0.5645], ["Ga", 0.6669, 0.167, 0.5638], ["Ga", 0.8333, 0.5002, 0.5645], ["Ga", 0.9992, 0.8328, 0.5643], ["Ga", 0.9977, 0.3341, 0.5627], ["N", 0.0, 0.5, 0.5495], ["N", 0.1667, 0.8333, 0.5495], ["N", 0.0, 0.0, 0.5495], ["N", 0.1667, 0.3333, 0.5495], ["N", 0.3333, 0.6667, 0.5495], ["N", 0.3333, 0.1667, 0.5495], ["N", 0.5, 0.5, 0.5495], ["N", 0.6667, 0.8333, 0.5495], ["N", 0.5, 0.0, 0.5495], ["N", 0.6667, 0.3333, 0.5495], ["N", 0.8333, 0.6667, 0.5495], ["N", 0.8333, 0.1667, 0.5495], ["Ga", 0.0, 0.5, 0.5062], ["Ga", 0.1667, 0.8333, 0.5062], ["Ga", 0.0, 0.0, 0.5062], ["Ga", 0.1667, 0.3333, 0.5062], ["Ga", 0.3333, 0.6667, 0.5062], ["Ga", 0.3333, 0.1667, 0.5062], ["Ga", 0.5, 0.5, 0.5062], ["Ga", 0.6667, 0.8333, 0.5062], ["Ga", 0.5, 0.0, 0.5062], ["Ga", 0.6667, 0.3333, 0.5062], ["Ga", 0.8333, 0.6667, 0.5062], ["Ga", 0.8333, 0.1667, 0.5062], ["N", 0.1667, 0.6667, 0.492], ["N", 0.3333, 1.0, 0.492], ["N", 0.1667, 0.1667, 0.492], ["N", 0.3333, 0.5, 0.492], ["N", 0.5, 0.8333, 0.492], ["N", 0.5, 0.3333, 0.492], ["N", 0.6667, 0.6667, 0.492], ["N", 0.8333, 1.0, 0.492], ["N", 0.6667, 0.1667, 0.492], ["N", 0.8333, 0.5, 0.492], ["N", 0.0, 0.8333, 0.492], ["N", 1.0, 0.3333, 0.492], ["Ga", 0.1667, 0.6667, 0.4487], ["Ga", 0.3333, 1.0, 0.4487], ["Ga", 0.1667, 0.1667, 0.4487], ["Ga", 0.3333, 0.5, 0.4487], ["Ga", 0.5, 0.8333, 0.4487], ["Ga", 0.5, 0.3333, 0.4487], ["Ga", 0.6667, 0.6667, 0.4487], ["Ga", 0.8333, 1.0, 0.4487], ["Ga", 0.6667, 0.1667, 0.4487], ["Ga", 0.8333, 0.5, 0.4487], ["Ga", 0.0, 0.8333, 0.4487], ["Ga", 1.0, 0.3333, 0.4487], ["N", 0.0, 0.5, 0.4345], ["N", 0.1667, 0.8333, 0.4345], ["N", 0.0, 0.0, 0.4345], ["N", 0.1667, 0.3333, 0.4345], ["N", 0.3333, 0.6667, 0.4345], ["N", 0.3333, 0.1667, 0.4345], ["N", 0.5, 0.5, 0.4345], ["N", 0.6667, 0.8333, 0.4345], ["N", 0.5, 0.0, 0.4345], ["N", 0.6667, 0.3333, 0.4345], ["N", 0.8333, 0.6667, 0.4345], ["N", 0.8333, 0.1667, 0.4345], ["Ga", 0.0, 0.5, 0.3912], ["Ga", 0.1667, 0.8333, 0.3912], ["Ga", 0.0, 0.0, 0.3912], ["Ga", 0.1667, 0.3333, 0.3912], ["Ga", 0.3333, 0.6667, 0.3912], ["Ga", 0.3333, 0.1667, 0.3912], ["Ga", 0.5, 0.5, 0.3912], ["Ga", 0.6667, 0.8333, 0.3912], ["Ga", 0.5, 0.0, 0.3912], ["Ga", 0.6667, 0.3333, 0.3912], ["Ga", 0.8333, 0.6667, 0.3912], ["Ga", 0.8333, 0.1667, 0.3912], ["N", 0.1667, 0.6667, 0.377], ["N", 0.3333, 1.0, 0.377], ["N", 0.1667, 0.1667, 0.377], ["N", 0.3333, 0.5, 0.377], ["N", 0.5, 0.8333, 0.377], ["N", 0.5, 0.3333, 0.377], ["N", 0.6667, 0.6667, 0.377], ["N", 0.8333, 1.0, 0.377], ["N", 0.6667, 0.1667, 0.377], ["N", 0.8333, 0.5, 0.377], ["N", 0.0, 0.8333, 0.377], ["N", 1.0, 0.3333, 0.377], ["H", 0.3333, 1.0, 0.3544], ["H", 0.1667, 0.1667, 0.3544], ["H", 0.3333, 0.5, 0.3544], ["H", 0.5, 0.8333, 0.3544], ["H", 0.6667, 0.6667, 0.3544], ["H", 0.6667, 0.1667, 0.3544], ["H", 0.8333, 0.5, 0.3544], ["H", 0.0, 0.8333, 0.3544], ["H", 1.0, 0.3333, 0.3544], ["Ga", 0.0031, 0.5044, 0.0021], ["Ga", 0.1676, 0.8387, 0.0005], ["Ga", 0.9933, 0.0034, 0.9974], ["Ga", 0.1699, 0.3352, 0.9989], ["Ga", 0.3277, 0.6688, 0.9979], ["Ga", 0.3346, 0.1658, 0.0012], ["Ga", 0.4982, 0.505, 0.0005], ["Ga", 0.6638, 0.8307, 0.0024], ["Ga", 0.5098, 0.0004, 0.9976], ["Ga", 0.6616, 0.3323, 0.0001], ["Ga", 0.8328, 0.6656, 0.0005], ["Ga", 0.8349, 0.1779, 0.9998], ["N", 0.1675, 0.6726, 0.0148], ["N", 0.3393, 0.9994, 0.0137], ["N", 0.1639, 0.1647, 0.0134], ["N", 0.3314, 0.5049, 0.0137], ["N", 0.4957, 0.8296, 0.0135], ["N", 0.4976, 0.3378, 0.0141], ["N", 0.6679, 0.6664, 0.0153], ["N", 0.8299, 0.0047, 0.0135], ["N", 0.6663, 0.1689, 0.0149], ["N", 0.8319, 0.4995, 0.0142], ["N", 0.998, 0.8377, 0.0126], ["N", 0.0054, 0.3377, 0.0142], ["Ga", 0.1677, 0.6677, 0.0577], ["Ga", 0.335, 0.9998, 0.057], ["Ga", 0.1659, 0.1663, 0.0569], ["Ga", 0.3328, 0.5009, 0.057], ["Ga", 0.4985, 0.8328, 0.0571], ["Ga", 0.4999, 0.3342, 0.0574], ["Ga", 0.6667, 0.6662, 0.058], ["Ga", 0.8337, 0.0013, 0.0571], ["Ga", 0.6664, 0.1664, 0.0574], ["Ga", 0.8327, 0.4996, 0.0575], ["Ga", 0.9998, 0.8345, 0.0568], ["Ga", 0.001, 0.3335, 0.0574], ["N", 0.0, 0.5, 0.0717], ["N", 0.1667, 0.8333, 0.0717], ["N", 0.0, 0.0, 0.0717], ["N", 0.1667, 0.3333, 0.0717], ["N", 0.3333, 0.6667, 0.0717], ["N", 0.3333, 0.1667, 0.0717], ["N", 0.5, 0.5, 0.0717], ["N", 0.6667, 0.8333, 0.0717], ["N", 0.5, 0.0, 0.0717], ["N", 0.6667, 0.3333, 0.0717], ["N", 0.8333, 0.6667, 0.0717], ["N", 0.8333, 0.1667, 0.0717], ["Ga", 0.0, 0.5, 0.115], ["Ga", 0.1667, 0.8333, 0.115], ["Ga", 0.0, 0.0, 0.115], ["Ga", 0.1667, 0.3333, 0.115], ["Ga", 0.3333, 0.6667, 0.115], ["Ga", 0.3333, 0.1667, 0.115], ["Ga", 0.5, 0.5, 0.115], ["Ga", 0.6667, 0.8333, 0.115], ["Ga", 0.5, 0.0, 0.115], ["Ga", 0.6667, 0.3333, 0.115], ["Ga", 0.8333, 0.6667, 0.115], ["Ga", 0.8333, 0.1667, 0.115], ["N", 0.1667, 0.6667, 0.1292], ["N", 0.3333, 1.0, 0.1292], ["N", 0.1667, 0.1667, 0.1292], ["N", 0.3333, 0.5, 0.1292], ["N", 0.5, 0.8333, 0.1292], ["N", 0.5, 0.3333, 0.1292], ["N", 0.6667, 0.6667, 0.1292], ["N", 0.8333, 1.0, 0.1292], ["N", 0.6667, 0.1667, 0.1292], ["N", 0.8333, 0.5, 0.1292], ["N", 0.0, 0.8333, 0.1292], ["N", 1.0, 0.3333, 0.1292], ["Ga", 0.1667, 0.6667, 0.1725], ["Ga", 0.3333, 1.0, 0.1725], ["Ga", 0.1667, 0.1667, 0.1725], ["Ga", 0.3333, 0.5, 0.1725], ["Ga", 0.5, 0.8333, 0.1725], ["Ga", 0.5, 0.3333, 0.1725], ["Ga", 0.6667, 0.6667, 0.1725], ["Ga", 0.8333, 1.0, 0.1725], ["Ga", 0.6667, 0.1667, 0.1725], ["Ga", 0.8333, 0.5, 0.1725], ["Ga", 0.0, 0.8333, 0.1725], ["Ga", 1.0, 0.3333, 0.1725], ["N", 0.0, 0.5, 0.1867], ["N", 0.1667, 0.8333, 0.1867], ["N", 0.0, 0.0, 0.1867], ["N", 0.1667, 0.3333, 0.1867], ["N", 0.3333, 0.6667, 0.1867], ["N", 0.3333, 0.1667, 0.1867], ["N", 0.5, 0.5, 0.1867], ["N", 0.6667, 0.8333, 0.1867], ["N", 0.5, 0.0, 0.1867], ["N", 0.6667, 0.3333, 0.1867], ["N", 0.8333, 0.6667, 0.1867], ["N", 0.8333, 0.1667, 0.1867], ["Ga", 0.0, 0.5, 0.23], ["Ga", 0.1667, 0.8333, 0.23], ["Ga", 0.0, 0.0, 0.23], ["Ga", 0.1667, 0.3333, 0.23], ["Ga", 0.3333, 0.6667, 0.23], ["Ga", 0.3333, 0.1667, 0.23], ["Ga", 0.5, 0.5, 0.23], ["Ga", 0.6667, 0.8333, 0.23], ["Ga", 0.5, 0.0, 0.23], ["Ga", 0.6667, 0.3333, 0.23], ["Ga", 0.8333, 0.6667, 0.23], ["Ga", 0.8333, 0.1667, 0.23], ["N", 0.1667, 0.6667, 0.2442], ["N", 0.3333, 1.0, 0.2442], ["N", 0.1667, 0.1667, 0.2442], ["N", 0.3333, 0.5, 0.2442], ["N", 0.5, 0.8333, 0.2442], ["N", 0.5, 0.3333, 0.2442], ["N", 0.6667, 0.6667, 0.2442], ["N", 0.8333, 1.0, 0.2442], ["N", 0.6667, 0.1667, 0.2442], ["N", 0.8333, 0.5, 0.2442], ["N", 0.0, 0.8333, 0.2442], ["N", 1.0, 0.3333, 0.2442], ["H", 0.3333, 1.0, 0.2668], ["H", 0.1667, 0.1667, 0.2668], ["H", 0.3333, 0.5, 0.2668], ["H", 0.5, 0.8333, 0.2668], ["H", 0.6667, 0.6667, 0.2668], ["H", 0.6667, 0.1667, 0.2668], ["H", 0.8333, 0.5, 0.2668], ["H", 0.0, 0.8333, 0.2668], ["H", 1.0, 0.3333, 0.2668], ["O", 0.1539, 0.0507, 0.719], ["O", 0.0118, 0.5296, 0.9616], ["O", 0.8918, 0.2214, 0.8987], ["Sm", 0.6983, 0.2515, 0.7528], ["O", 0.4466, 0.7047, 0.8955], ["O", 0.6551, 0.8024, 0.6641], ["O", 0.8183, 0.6594, 0.7791], ["O", 0.2278, 0.8034, 0.8976], ["O", 0.8771, 0.1922, 0.6608], ["O", 0.0583, 0.872, 0.8521], ["Sm", 0.6366, 0.7073, 0.8649], ["Sm", 0.9643, 0.8457, 0.6892], ["O", 0.074, 0.9293, 0.7733], ["O", 0.9369, 0.4093, 0.8543], ["Sm", 0.6642, 0.507, 0.8128], ["O", 0.497, 0.4959, 0.8457], ["Nb", 0.6909, 0.9537, 0.8098], ["Sm", 0.4944, 0.1154, 0.6877], ["O", 0.136, 0.8364, 0.6618], ["O", 0.5442, 0.2833, 0.7193], ["O", 0.8558, 0.9922, 0.7889], ["O", 0.3312, 0.6612, 0.6638], ["Sm", 0.2641, 0.0104, 0.8645], ["O", 0.5975, 0.335, 0.7806], ["Sm", 0.19, 0.205, 0.6866], ["Sm", 0.1854, 0.7081, 0.6893], ["O", 0.9628, 0.6045, 0.912], ["O", 0.1553, 0.8257, 0.9586], ["O", 0.5122, 0.8122, 0.8404], ["Sm", 0.5082, 0.347, 0.8767], ["O", 0.8478, 0.2096, 0.9593], ["O", 0.5525, 0.0019, 0.9577], ["Sm", 0.469, 0.1439, 0.8079], ["O", 0.755, 0.8207, 0.9081], ["O", 0.2147, 0.2691, 0.7727], ["Sm", 0.4385, 0.35, 0.7492], ["O", 0.3676, 0.0991, 0.7637], ["O", 0.498, 0.0006, 0.885], ["Sm", 0.3408, 0.7615, 0.8029], ["O", 0.019, 0.6129, 0.8112], ["Nb", 0.3909, 0.8054, 0.8719], ["O", 0.0497, 0.7656, 0.7221], ["Sm", 0.9328, 0.8363, 0.8121], ["O", 0.29, 0.662, 0.9556], ["Sm", 0.4906, 0.129, 0.9328], ["O", 0.3347, 0.1454, 0.9611], ["Sm", 0.3325, 0.5181, 0.9288], ["O", 0.019, 0.235, 0.7198], ["O", 0.0045, 0.0294, 0.663], ["Sm", 0.752, 0.0058, 0.6871], ["O", 0.6464, 0.0969, 0.7973], ["O", 0.6195, 0.3029, 0.8411], ["Nb", 0.6796, 0.6737, 0.9373], ["O", 0.5048, 0.5504, 0.9601], ["O", 0.7005, 0.1391, 0.7141], ["Sm", 0.6688, 0.7237, 0.7608], ["O", 0.5994, 0.5822, 0.7233], ["O", 0.3414, 0.1592, 0.9017], ["O", 0.3606, 0.9403, 0.8314], ["O", 0.8244, 0.4456, 0.7269], ["Sm", 0.0065, 0.0663, 0.7517], ["Nb", 0.136, 0.6845, 0.9343], ["Sm", 0.1822, 0.1589, 0.9353], ["O", 0.7111, 0.7763, 0.8188], ["O", 0.2068, 0.341, 0.9587], ["O", 0.9774, 0.0248, 0.9561], ["O", 0.8274, 0.6582, 0.6641], ["O", 0.1358, 0.5084, 0.9058], ["O", 0.8275, 0.9006, 0.7236], ["Sm", 0.3105, 0.3784, 0.8156], ["O", 0.199, 0.3109, 0.8977], ["Nb", 0.0661, 0.3518, 0.882], ["O", 0.7604, 0.0354, 0.8469], ["Nb", 0.0402, 0.4574, 0.815], ["O", 0.4945, 0.513, 0.7837], ["O", 0.2182, 0.7868, 0.7676], ["Sm", 0.9152, 0.3512, 0.6945], ["O", 0.6794, 0.3165, 0.6632], ["Sm", 0.6838, 0.4761, 0.6922], ["O", 0.5746, 0.5419, 0.9057], ["O", 0.6746, 0.8202, 0.9614], ["Nb", 0.2249, 0.938, 0.7456], ["Sm", 0.171, 0.4148, 0.7461], ["O", 0.9345, 0.3664, 0.782], ["O", 0.2291, 0.6664, 0.8488], ["Sm", 0.0036, 0.6566, 0.8644], ["Sm", 0.7797, 0.0145, 0.9369], ["O", 0.5589, 0.9976, 0.6605], ["O", 0.1212, 0.3519, 0.8407], ["O", 0.0217, 0.5166, 0.663], ["O", 0.3148, 0.4091, 0.7137], ["O", 0.2182, 0.5238, 0.7947], ["O", 0.8033, 0.6339, 0.8498], ["O", 0.545, 0.8211, 0.7806], ["O", 0.8073, 0.6493, 0.9587], ["Sm", 0.9806, 0.6121, 0.7564], ["Sm", 0.4772, 0.6121, 0.6868], ["O", 0.3359, 0.2017, 0.8368], ["O", 0.103, 0.5405, 0.724], ["O", 0.3318, 0.9257, 0.7134], ["O", 0.3403, 0.1666, 0.6632], ["Sm", 0.7132, 0.1956, 0.8638], ["Sm", 0.8339, 0.3805, 0.9343], ["O", 0.657, 0.285, 0.9014], ["O", 0.6493, 0.3177, 0.9599], ["O", 0.5114, 0.4783, 0.6612]]}, "structure_after_r2scan": {"lattice_angstrom": [[9.567, 5.524, 0.0], [-9.567, 5.524, 0.0], [0.0, 0.0, 45.167]], "sites_fractional": [["Ga", 0.0015, 0.504, 0.6209], ["Ga", 0.164, 0.8369, 0.6212], ["Ga", 0.9969, 0.0016, 0.6216], ["Ga", 0.1663, 0.3345, 0.6117], ["Ga", 0.3318, 0.6679, 0.6205], ["Ga", 0.3394, 0.1653, 0.6211], ["Ga", 0.5025, 0.4938, 0.6204], ["Ga", 0.6644, 0.8252, 0.6222], ["Ga", 0.5114, 0.9944, 0.6204], ["Ga", 0.6708, 0.3288, 0.6216], ["Ga", 0.8317, 0.6619, 0.6215], ["Ga", 0.8364, 0.169, 0.6201], ["N", 0.1673, 0.6705, 0.6065], ["N", 0.3394, 0.9979, 0.6077], ["N", 0.1686, 0.1661, 0.6071], ["N", 0.3362, 0.5005, 0.6067], ["N", 0.5012, 0.8256, 0.6058], ["N", 0.5038, 0.3299, 0.6064], ["N", 0.6661, 0.6618, 0.6066], ["N", 0.8299, 0.9971, 0.6072], ["N", 0.6707, 0.166, 0.6056], ["N", 0.8334, 0.4979, 0.6066], ["N", 0.9959, 0.8349, 0.6069], ["N", 0.0016, 0.3374, 0.6052], ["Ga", 0.1666, 0.6675, 0.5638], ["Ga", 0.3345, 0.9991, 0.5644], ["Ga", 0.1668, 0.1641, 0.5629], ["Ga", 0.3363, 0.5028, 0.5628], ["Ga", 0.5009, 0.8328, 0.5635], ["Ga", 0.5013, 0.333, 0.5638], ["Ga", 0.6674, 0.6669, 0.5639], ["Ga", 0.832, 0.9988, 0.5642], ["Ga", 0.6668, 0.1669, 0.5634], ["Ga", 0.8327, 0.4997, 0.5639], ["Ga", 0.9988, 0.8329, 0.564], ["Ga", 0.9978, 0.3341, 0.5623], ["N", 0.0, 0.5, 0.5495], ["N", 0.1667, 0.8333, 0.5495], ["N", 0.0, 0.0, 0.5495], ["N", 0.1667, 0.3333, 0.5495], ["N", 0.3333, 0.6667, 0.5495], ["N", 0.3333, 0.1667, 0.5495], ["N", 0.5, 0.5, 0.5495], ["N", 0.6667, 0.8333, 0.5495], ["N", 0.5, 0.0, 0.5495], ["N", 0.6667, 0.3333, 0.5495], ["N", 0.8333, 0.6667, 0.5495], ["N", 0.8333, 0.1667, 0.5495], ["Ga", 0.0, 0.5, 0.5062], ["Ga", 0.1667, 0.8333, 0.5062], ["Ga", 0.0, 0.0, 0.5062], ["Ga", 0.1667, 0.3333, 0.5062], ["Ga", 0.3333, 0.6667, 0.5062], ["Ga", 0.3333, 0.1667, 0.5062], ["Ga", 0.5, 0.5, 0.5062], ["Ga", 0.6667, 0.8333, 0.5062], ["Ga", 0.5, 0.0, 0.5062], ["Ga", 0.6667, 0.3333, 0.5062], ["Ga", 0.8333, 0.6667, 0.5062], ["Ga", 0.8333, 0.1667, 0.5062], ["N", 0.1667, 0.6667, 0.492], ["N", 0.3333, 1.0, 0.492], ["N", 0.1667, 0.1667, 0.492], ["N", 0.3333, 0.5, 0.492], ["N", 0.5, 0.8333, 0.492], ["N", 0.5, 0.3333, 0.492], ["N", 0.6667, 0.6667, 0.492], ["N", 0.8333, 1.0, 0.492], ["N", 0.6667, 0.1667, 0.492], ["N", 0.8333, 0.5, 0.492], ["N", 0.0, 0.8333, 0.492], ["N", 1.0, 0.3333, 0.492], ["Ga", 0.1667, 0.6667, 0.4487], ["Ga", 0.3333, 1.0, 0.4487], ["Ga", 0.1667, 0.1667, 0.4487], ["Ga", 0.3333, 0.5, 0.4487], ["Ga", 0.5, 0.8333, 0.4487], ["Ga", 0.5, 0.3333, 0.4487], ["Ga", 0.6667, 0.6667, 0.4487], ["Ga", 0.8333, 1.0, 0.4487], ["Ga", 0.6667, 0.1667, 0.4487], ["Ga", 0.8333, 0.5, 0.4487], ["Ga", 0.0, 0.8333, 0.4487], ["Ga", 1.0, 0.3333, 0.4487], ["N", 0.0, 0.5, 0.4345], ["N", 0.1667, 0.8333, 0.4345], ["N", 0.0, 0.0, 0.4345], ["N", 0.1667, 0.3333, 0.4345], ["N", 0.3333, 0.6667, 0.4345], ["N", 0.3333, 0.1667, 0.4345], ["N", 0.5, 0.5, 0.4345], ["N", 0.6667, 0.8333, 0.4345], ["N", 0.5, 0.0, 0.4345], ["N", 0.6667, 0.3333, 0.4345], ["N", 0.8333, 0.6667, 0.4345], ["N", 0.8333, 0.1667, 0.4345], ["Ga", 0.0, 0.5, 0.3912], ["Ga", 0.1667, 0.8333, 0.3912], ["Ga", 0.0, 0.0, 0.3912], ["Ga", 0.1667, 0.3333, 0.3912], ["Ga", 0.3333, 0.6667, 0.3912], ["Ga", 0.3333, 0.1667, 0.3912], ["Ga", 0.5, 0.5, 0.3912], ["Ga", 0.6667, 0.8333, 0.3912], ["Ga", 0.5, 0.0, 0.3912], ["Ga", 0.6667, 0.3333, 0.3912], ["Ga", 0.8333, 0.6667, 0.3912], ["Ga", 0.8333, 0.1667, 0.3912], ["N", 0.1667, 0.6667, 0.377], ["N", 0.3333, 1.0, 0.377], ["N", 0.1667, 0.1667, 0.377], ["N", 0.3333, 0.5, 0.377], ["N", 0.5, 0.8333, 0.377], ["N", 0.5, 0.3333, 0.377], ["N", 0.6667, 0.6667, 0.377], ["N", 0.8333, 1.0, 0.377], ["N", 0.6667, 0.1667, 0.377], ["N", 0.8333, 0.5, 0.377], ["N", 0.0, 0.8333, 0.377], ["N", 1.0, 0.3333, 0.377], ["H", 0.3333, 1.0, 0.3544], ["H", 0.1667, 0.1667, 0.3544], ["H", 0.3333, 0.5, 0.3544], ["H", 0.5, 0.8333, 0.3544], ["H", 0.6667, 0.6667, 0.3544], ["H", 0.6667, 0.1667, 0.3544], ["H", 0.8333, 0.5, 0.3544], ["H", 0.0, 0.8333, 0.3544], ["H", 1.0, 0.3333, 0.3544], ["Ga", 0.0036, 0.5044, 0.0035], ["Ga", 0.1682, 0.8393, 0.0011], ["Ga", 0.9909, 0.0007, 0.9986], ["Ga", 0.1686, 0.3355, 0.9997], ["Ga", 0.3274, 0.6689, 0.9985], ["Ga", 0.333, 0.1663, 0.0021], ["Ga", 0.4982, 0.5036, 0.0014], ["Ga", 0.6626, 0.8284, 0.0036], ["Ga", 0.5111, 0.9994, 0.9989], ["Ga", 0.6611, 0.3314, 0.001], ["Ga", 0.8329, 0.6641, 0.0017], ["Ga", 0.8355, 0.1771, 0.0008], ["N", 0.1682, 0.6737, 0.0155], ["N", 0.3403, 0.0002, 0.0139], ["N", 0.162, 0.1644, 0.014], ["N", 0.3314, 0.505, 0.0141], ["N", 0.4953, 0.8284, 0.0144], ["N", 0.4971, 0.3366, 0.0149], ["N", 0.6681, 0.6652, 0.0161], ["N", 0.8278, 0.0028, 0.0143], ["N", 0.6667, 0.1685, 0.0155], ["N", 0.8315, 0.4979, 0.015], ["N", 0.9984, 0.8366, 0.0134], ["N", 0.0052, 0.3378, 0.0151], ["Ga", 0.168, 0.6681, 0.058], ["Ga", 0.3351, 0.9998, 0.0572], ["Ga", 0.1655, 0.1664, 0.0571], ["Ga", 0.3327, 0.501, 0.0572], ["Ga", 0.4983, 0.8326, 0.0575], ["Ga", 0.4999, 0.3341, 0.0578], ["Ga", 0.6668, 0.666, 0.0585], ["Ga", 0.8333, 0.0011, 0.0575], ["Ga", 0.6664, 0.1665, 0.0578], ["Ga", 0.8325, 0.4993, 0.0579], ["Ga", 0.9999, 0.8343, 0.0572], ["Ga", 0.001, 0.3334, 0.0579], ["N", 0.0, 0.5, 0.0717], ["N", 0.1667, 0.8333, 0.0717], ["N", 0.0, 0.0, 0.0717], ["N", 0.1667, 0.3333, 0.0717], ["N", 0.3333, 0.6667, 0.0717], ["N", 0.3333, 0.1667, 0.0717], ["N", 0.5, 0.5, 0.0717], ["N", 0.6667, 0.8333, 0.0717], ["N", 0.5, 0.0, 0.0717], ["N", 0.6667, 0.3333, 0.0717], ["N", 0.8333, 0.6667, 0.0717], ["N", 0.8333, 0.1667, 0.0717], ["Ga", 0.0, 0.5, 0.115], ["Ga", 0.1667, 0.8333, 0.115], ["Ga", 0.0, 0.0, 0.115], ["Ga", 0.1667, 0.3333, 0.115], ["Ga", 0.3333, 0.6667, 0.115], ["Ga", 0.3333, 0.1667, 0.115], ["Ga", 0.5, 0.5, 0.115], ["Ga", 0.6667, 0.8333, 0.115], ["Ga", 0.5, 0.0, 0.115], ["Ga", 0.6667, 0.3333, 0.115], ["Ga", 0.8333, 0.6667, 0.115], ["Ga", 0.8333, 0.1667, 0.115], ["N", 0.1667, 0.6667, 0.1292], ["N", 0.3333, 1.0, 0.1292], ["N", 0.1667, 0.1667, 0.1292], ["N", 0.3333, 0.5, 0.1292], ["N", 0.5, 0.8333, 0.1292], ["N", 0.5, 0.3333, 0.1292], ["N", 0.6667, 0.6667, 0.1292], ["N", 0.8333, 1.0, 0.1292], ["N", 0.6667, 0.1667, 0.1292], ["N", 0.8333, 0.5, 0.1292], ["N", 0.0, 0.8333, 0.1292], ["N", 1.0, 0.3333, 0.1292], ["Ga", 0.1667, 0.6667, 0.1725], ["Ga", 0.3333, 1.0, 0.1725], ["Ga", 0.1667, 0.1667, 0.1725], ["Ga", 0.3333, 0.5, 0.1725], ["Ga", 0.5, 0.8333, 0.1725], ["Ga", 0.5, 0.3333, 0.1725], ["Ga", 0.6667, 0.6667, 0.1725], ["Ga", 0.8333, 1.0, 0.1725], ["Ga", 0.6667, 0.1667, 0.1725], ["Ga", 0.8333, 0.5, 0.1725], ["Ga", 0.0, 0.8333, 0.1725], ["Ga", 1.0, 0.3333, 0.1725], ["N", 0.0, 0.5, 0.1867], ["N", 0.1667, 0.8333, 0.1867], ["N", 0.0, 0.0, 0.1867], ["N", 0.1667, 0.3333, 0.1867], ["N", 0.3333, 0.6667, 0.1867], ["N", 0.3333, 0.1667, 0.1867], ["N", 0.5, 0.5, 0.1867], ["N", 0.6667, 0.8333, 0.1867], ["N", 0.5, 0.0, 0.1867], ["N", 0.6667, 0.3333, 0.1867], ["N", 0.8333, 0.6667, 0.1867], ["N", 0.8333, 0.1667, 0.1867], ["Ga", 0.0, 0.5, 0.23], ["Ga", 0.1667, 0.8333, 0.23], ["Ga", 0.0, 0.0, 0.23], ["Ga", 0.1667, 0.3333, 0.23], ["Ga", 0.3333, 0.6667, 0.23], ["Ga", 0.3333, 0.1667, 0.23], ["Ga", 0.5, 0.5, 0.23], ["Ga", 0.6667, 0.8333, 0.23], ["Ga", 0.5, 0.0, 0.23], ["Ga", 0.6667, 0.3333, 0.23], ["Ga", 0.8333, 0.6667, 0.23], ["Ga", 0.8333, 0.1667, 0.23], ["N", 0.1667, 0.6667, 0.2442], ["N", 0.3333, 1.0, 0.2442], ["N", 0.1667, 0.1667, 0.2442], ["N", 0.3333, 0.5, 0.2442], ["N", 0.5, 0.8333, 0.2442], ["N", 0.5, 0.3333, 0.2442], ["N", 0.6667, 0.6667, 0.2442], ["N", 0.8333, 1.0, 0.2442], ["N", 0.6667, 0.1667, 0.2442], ["N", 0.8333, 0.5, 0.2442], ["N", 0.0, 0.8333, 0.2442], ["N", 1.0, 0.3333, 0.2442], ["H", 0.3333, 1.0, 0.2668], ["H", 0.1667, 0.1667, 0.2668], ["H", 0.3333, 0.5, 0.2668], ["H", 0.5, 0.8333, 0.2668], ["H", 0.6667, 0.6667, 0.2668], ["H", 0.6667, 0.1667, 0.2668], ["H", 0.8333, 0.5, 0.2668], ["H", 0.0, 0.8333, 0.2668], ["H", 1.0, 0.3333, 0.2668], ["O", 0.1796, 0.0642, 0.7209], ["O", 0.0167, 0.5336, 0.9635], ["O", 0.8921, 0.2171, 0.8994], ["Sm", 0.6653, 0.2337, 0.7528], ["O", 0.4449, 0.7148, 0.8962], ["O", 0.6663, 0.8008, 0.6628], ["O", 0.8122, 0.6626, 0.7789], ["O", 0.2191, 0.7968, 0.8984], ["O", 0.8836, 0.1953, 0.6589], ["O", 0.0379, 0.873, 0.8574], ["Sm", 0.6407, 0.7215, 0.8669], ["Sm", 0.9502, 0.8364, 0.6878], ["O", 0.0937, 0.9306, 0.7751], ["O", 0.9256, 0.4088, 0.8562], ["Sm", 0.6525, 0.5103, 0.8137], ["O", 0.4864, 0.5019, 0.8471], ["Nb", 0.6943, 0.9512, 0.8137], ["Sm", 0.4791, 0.0997, 0.686], ["O", 0.1357, 0.842, 0.6607], ["O", 0.5219, 0.2703, 0.7188], ["O", 0.8642, 0.0009, 0.7926], ["O", 0.3253, 0.6613, 0.661], ["Sm", 0.2517, 0.0056, 0.8683], ["O", 0.5672, 0.3288, 0.7814], ["Sm", 0.1911, 0.2111, 0.6859], ["Sm", 0.1748, 0.6991, 0.688], ["O", 0.9574, 0.6128, 0.916], ["O", 0.1608, 0.8336, 0.9594], ["O", 0.5039, 0.8112, 0.8402], ["Sm", 0.504, 0.3504, 0.8786], ["O", 0.8517, 0.2104, 0.9609], ["O", 0.5579, 0.9979, 0.9593], ["Sm", 0.4534, 0.1344, 0.8106], ["O", 0.7623, 0.8179, 0.9111], ["O", 0.2087, 0.2635, 0.7731], ["Sm", 0.4269, 0.3622, 0.7485], ["O", 0.401, 0.0593, 0.7629], ["O", 0.4811, 0.9977, 0.8837], ["Sm", 0.337, 0.7557, 0.8018], ["O", 0.0083, 0.6151, 0.8128], ["Nb", 0.3778, 0.7997, 0.871], ["O", 0.0465, 0.7699, 0.7222], ["Sm", 0.9357, 0.8385, 0.8138], ["O", 0.2922, 0.6678, 0.9566], ["Sm", 0.4827, 0.1232, 0.9343], ["O", 0.3263, 0.1482, 0.9623], ["Sm", 0.337, 0.5215, 0.9288], ["O", 0.0044, 0.222, 0.7194], ["O", 0.9997, 0.0291, 0.6624], ["Sm", 0.7609, 0.0087, 0.6869], ["O", 0.6537, 0.1034, 0.8109], ["O", 0.6125, 0.3049, 0.8417], ["Nb", 0.6824, 0.6706, 0.9394], ["O", 0.5048, 0.5389, 0.9613], ["O", 0.6873, 0.1327, 0.7126], ["Sm", 0.6645, 0.7328, 0.7613], ["O", 0.5882, 0.5779, 0.7239], ["O", 0.3352, 0.1631, 0.904], ["O", 0.33, 0.9168, 0.8327], ["O", 0.7998, 0.4356, 0.7279], ["Sm", 0.0114, 0.0627, 0.7528], ["Nb", 0.1339, 0.6855, 0.9362], ["Sm", 0.1662, 0.1558, 0.9358], ["O", 0.7013, 0.7683, 0.817], ["O", 0.1965, 0.343, 0.9594], ["O", 0.9638, 0.0124, 0.9583], ["O", 0.8209, 0.6461, 0.662], ["O", 0.1207, 0.5067, 0.9073], ["O", 0.8252, 0.8953, 0.7243], ["Sm", 0.2967, 0.3765, 0.8179], ["O", 0.2013, 0.3205, 0.8962], ["Nb", 0.0601, 0.353, 0.8824], ["O", 0.7536, 0.9959, 0.8534], ["Nb", 0.0237, 0.455, 0.8165], ["O", 0.4784, 0.5263, 0.784], ["O", 0.2081, 0.7643, 0.7646], ["Sm", 0.8979, 0.3467, 0.6938], ["O", 0.6748, 0.3095, 0.662], ["Sm", 0.668, 0.4683, 0.6916], ["O", 0.5689, 0.5478, 0.9075], ["O", 0.6625, 0.8072, 0.9628], ["Nb", 0.2307, 0.9289, 0.7452], ["Sm", 0.1504, 0.411, 0.7474], ["O", 0.9192, 0.3657, 0.7833], ["O", 0.2196, 0.6476, 0.8502], ["Sm", 0.9933, 0.6527, 0.8677], ["Sm", 0.7651, 0.0079, 0.9374], ["O", 0.5622, 0.9902, 0.6587], ["O", 0.0938, 0.337, 0.8405], ["O", 0.0107, 0.5123, 0.6607], ["O", 0.3004, 0.4203, 0.7131], ["O", 0.1988, 0.5153, 0.7957], ["O", 0.791, 0.6322, 0.8526], ["O", 0.5564, 0.85, 0.781], ["O", 0.8081, 0.6423, 0.9606], ["Sm", 0.9658, 0.6065, 0.7573], ["Sm", 0.4735, 0.6246, 0.6871], ["O", 0.3238, 0.1982, 0.8387], ["O", 0.0756, 0.5267, 0.7222], ["O", 0.3286, 0.9058, 0.7124], ["O", 0.3375, 0.166, 0.6612], ["Sm", 0.7047, 0.1823, 0.863], ["Sm", 0.8359, 0.3789, 0.9345], ["O", 0.6519, 0.278, 0.902], ["O", 0.6457, 0.3137, 0.9611], ["O", 0.4905, 0.4739, 0.6609]]}, "definitions": "The barrier for holes is the channel's valence edge less the insulator's, and that for electrons is the insulator's conduction edge less the channel's. By our own rule, the glass's valence edge passes over one filled level for every 20 anions, which in oxides usually puts it 0.2 to 0.7 eV under the highest, and with nitrogen can put it further. Its conduction edge passes over up to as many empty levels that are spread over fewer than ten atoms.", "run_times": ["r²SCAN and HSE06 on the channel's crystal in our DFT code (4 atoms): 11 s on 16 vCPUs (Intel Xeon).", "melt, quench and vibrations of the glass with PET-MAD, 6 runs (97 atoms): 1,228 to 1,365 s each on 4 vCPUs (AMD EPYC).", "r²SCAN relaxation of the glass in our DFT code, 6 runs (97 atoms): 435 to 869 s each on 16 vCPUs (Intel Xeon).", "levels of the glass in our DFT code, once with HSE06 and twice with dielectric-dependent PBE0, 6 runs (97 atoms): 341 to 503 s each on 16 vCPUs (Intel Xeon).", "melt and quench of the insulator on the channel with PET-MAD, 10 runs (274 atoms): 863 to 1,478 s each on 16 vCPUs (AMD EPYC).", "r²SCAN relaxation of the stack in our DFT code, 10 runs (364 atoms): 474 to 1,004 s each on 16 vCPUs (Intel Xeon)."]}